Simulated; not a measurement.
{"property": "binding of a point defect to a dislocation", "host": "AlAs", "host_structure": "zinc-blende", "dislocation": "perfect 60° dislocation", "burgers_vector": "1/2⟨110⟩, 4.02 Å long", "line": "⟨110⟩", "glide_plane": "{111}", "core": "As core", "form": "glide set, with a 5/7 ring and a single period (rings as seen along the line)", "defect": "Cu in place of Al", "series": ["Substitutes for Al, and its vacancy, at the perfect 60° dislocation (As core) in AlAs, by defect", "Cu in place of Al at the dislocations of AlAs, by dislocation"], "definition": "The defect's energy in the perfect crystal less that at its best place found at the core, each over the same cell without it, so that a positive value means attraction. The defect is defined by the atoms added and removed, and may take any shape. The main value has the Fermi level at the middle of each method's own gap, and on each side the charge that HSE06 makes stable there, among those found. The cores' own bands keep their filling.", "cell": "A periodic cell of 576 atoms, 16.1 Å long along the line, has two straight dislocations of opposite sign. Each lies 20 Å from the nearest other, and the cell was strained to cancel its mean stress, except along the line. They were begun undissociated, and the cell is too small for widely split partials. The two cores are chemically unlike, and can carry opposite charges, which shifts each one's electrostatic potential. One dislocation takes the defect.", "method": "Plane-wave PAW DFT in our DFT code, at 0 K, with no vibrations or spin–orbit coupling. Every run has a cutoff of 330 eV (the middle of its fade, and below the program's default for many elements), with our DFT code's larger frozen core for As, and Gaussian smearing of 0.01 eV. r²SCAN relaxed the structures, at its own lattice. The values in HSE06 and a dielectric-dependent r²SCAN hybrid (12.1% exact exchange, which is 1/ε∞ in r²SCAN) are single points on those. Each supercell's energy follows our DFT code's search for lower electronic states, magnetic ones included. The reference is a perfect supercell of 576 atoms with the same length along the line. Forces are under 0.02 eV/Å, at the k-point (¼, ¼, ¼). Charged cells have Kumagai and Oba's correction, with r²SCAN's static permittivity (a mean of 10.3), and the two cells are aligned by the potential at the atoms farthest from the cores. A charge counts only where our own test finds its carriers bound to the defect, and not spread through the cell or along a core. A carrier that only a hybrid's own relaxation would trap is missed.", "search": "At the core the learned potential PET-MAD made 55 relaxations, from unlike sites and from random leaps. At each charge of the main search another learned potential relaxed 35 starts. DFT relaxed 42 structures: the lowest of those and some sites picked for their strain or bonding, and at other charges its own lowest and some with a bond opened, and some in or beside the form in which the clean core traps a pair of carriers. The perfect crystal was searched likewise, with 7 in DFT.", "known_errors": "This kind of calculation missed its small check against measurements. In Si, r²SCAN binds neutral O 44% and neutral B 90% more strongly than measured, and neutral Au 53% more weakly, though measurements average over sites. A weaker check of sites, mostly against images of nitride alloys, passed with 9 of 10: in eight cases in GaN, AlN and diamond (four from one experiment) r²SCAN puts the solute on the observed side of the core, as its size alone would, and in GaN it picks the dislocation that gathers more Al, but not the one that gathers more Mg. Binding energies in other hosts, and the charge levels, are unchecked. In 15 repeats, a cell with 1.8 times the atoms changed r²SCAN's binding by 0.025 eV (3%) on average, and by up to 0.08 eV (20%) for a charged dopant in GaAs. In 5, a longer line changed it by 0.016 eV (1%) on average. In 29 random cases, two searches from different seeds, one twice as wide and neither with exchanges of atoms, gave main values within 0.05 eV in 25. For a vacancy and an interstitial in SiC they differed by 0.6 and 0.7 eV (19 and 66%). In 6 cases the energy at some charge differed by over 0.1 eV, so the other charges and the levels are less sure. On 67 bindings in 14 semiconductors, r²SCAN in VASP differed by 0.024 eV (2%) on average, and at most by 0.18 eV (43%), for Cu in InP. That leaves out five in which VASP ended in another spin state, and those in which it gave no value. In 58 tests of r²SCAN, PBEsol and RPBE on small cells, these settings gave forces within 0.5% of those at 600 eV with the default cores.", "charge": {"at_the_core": 0, "in_the_perfect_crystal": -1}, "binding_energy_eV": {"r²SCAN": 0.96, "HSE06": 1.19, "dielectric-dependent r²SCAN hybrid": 1.07}, "by_charge": {"+2": {"r²SCAN at the core": "4 As at 2.34–2.48 Å, 0.0 μB, but not stable while the clean core is neutral, so the core itself may hold these carriers", "r²SCAN in the perfect crystal": "leaves holes in a band"}, "+1": {"r²SCAN at the core": "4 As at 2.34–2.50 Å, 1.0 μB", "r²SCAN in the perfect crystal": "4 As at 2.40–2.41 Å, 3.0 μB", "binding_eV": {"r²SCAN": 2.04, "HSE06": 2.48}}, "0": {"r²SCAN at the core": "4 As at 2.38–2.44 Å, 0.0 μB", "r²SCAN in the perfect crystal": "4 As at 2.37–2.43 Å, 2.0 μB", "binding_eV": {"r²SCAN": 1.45, "HSE06": 1.77}}, "−1": {"r²SCAN at the core": "4 As at 2.39–2.46 Å, 1.0 μB", "r²SCAN in the perfect crystal": "4 As at 2.40 Å, 1.0 μB", "binding_eV": {"r²SCAN": 0.5, "HSE06": 0.52}}, "−2": {"r²SCAN at the core": "4 As at 2.42–2.55 Å, 0.0 μB", "r²SCAN in the perfect crystal": "4 As at 2.38–2.39 Å, 0.0 μB"}}, "charge_levels": {"about": "Transitions between the charges that count, in eV above the perfect crystal's valence edge, so with no shallow, hydrogen-like ones. HSE06 has only the charges that r²SCAN makes stable, or nearly so, in or near its gap, at the core or in the crystal. The core's are given only within the window in which the clean core stays neutral, as judged by the clean array's bands and by opening or forming a bond to trap two carriers, with like trials of one. Here it's narrowed by a deeper trap, which separate runs found by relaxing a guest's charged form without the guest.", "r²SCAN": {"crystal's_gap": 1.81, "in_the_perfect_crystal": {"+1/0": 0.06, "0/−1": 0.41, "−1/−2": 0.95}, "window": [0.59, 1.35], "at_the_core": {"+1/0": 0.65, "0/−2": 1.29}, "binding_eV_with_the_Fermi_level_at_the_window's_ends": [1.33]}, "HSE06": {"crystal's_gap": 2.09, "in_the_perfect_crystal": {"+1/0": 0.08, "0/−1": 0.47, "−1/−2": 1.05}, "window": [0.83, 1.65], "at_the_core": {"0/−2": 1.5}, "binding_eV_with_the_Fermi_level_at_the_window's_ends": [1.4]}}, "by_place": {"about": "r²SCAN's binding at each unlike place that it relaxed, with the charge 0 there and in the perfect crystal.", "columns": ["x from the core's middle (Å)", "y", "the clean site's volume (% over the crystal's)", "nearest atoms", "binding (eV)"], "rows": [[2.9, 0.8, 0.1, "4 As at 2.38–2.44 Å, with 0 μB, for 2 in the crystal", 1.45], [-2.2, 1.0, -3.4, "3 As at 2.35–2.42 Å, with 0 μB, for 2 in the crystal", 1.28], [1.0, 4.0, 9.2, "4 As at 2.41–2.57 Å, with 0 μB, for 2 in the crystal", 1.11], [1.3, -2.7, -6.2, "4 As at 2.33–2.51 Å, with 0 μB, for 2 in the crystal", 0.96], [1.3, -2.7, -6.2, "4 As at 2.31–2.36 Å, with 0 μB, for 2 in the crystal", 0.75], [1.0, 4.0, 9.2, "4 As at 2.43–2.59 Å", 0.47], [-8.4, 10.8, 0.1, "4 As at 2.40 Å, with 0 μB, for 2 in the crystal", 0.08, "between the dislocations"]]}, "structures_in_r²SCAN": {"about": "Of the main states. Atoms are given in Å from the guest, with z along the line, and at the core y normal to {111}. The crystal's nearest neighbours are 2.46 Å apart. A Löwdin charge depends on its basis, and suits only a comparison of the two places.", "clean_core": {"period_ang": 4.02, "in_8.03_ang_of_line": {"rings_of_3_4_5_or_7_atoms": {"5": 2, "7": 6}, "atoms_without_their_four_usual_neighbours": {"As bonded to 2 Al and 1 As": 2, "As bonded to 3 Al and 1 As": 2}}, "shortest_and_longest_bonds_ang": {"Al–As": [2.38, 2.6], "As–As": [2.46, 2.46]}, "least_and_greatest_bond_angle_deg": [81, 135]}, "at_the_core": {"ang_from_the_core's_middle": 3.0, "side": "away from the extra half-plane (stretched)", "clean_site's_Voronoi_volume_percent_over_the_crystal's": 0.1, "clean_site's_neighbours": {"As": 4}, "electron's_potential_energy_at_the_clean_site_over_the_far_atoms'_eV": 0.21, "nearest_atoms": "4 As at 2.38–2.44 Å", "ang_off_its_site": 0.27, "host_atoms_that_moved_over_0.3_bonds": 1, "Lowdin_charge_e": 0.72, "moment_added_to_the_cell_muB": 0.0, "atoms": ["Cu 0.00 0.00 0.00", "As 1.15 -0.93 -1.87", "As -0.65 2.30 -0.23", "As -2.07 -1.11 -0.65", "As 1.08 -0.94 1.97", "Al 1.65 3.21 -0.16", "Al -1.66 -3.40 0.53", "Al 3.38 -0.04 -1.92", "Al 3.32 -0.04 2.08", "Al -0.07 -0.13 3.92", "Al 0.02 -0.10 -3.92", "Al -1.88 3.11 1.70", "Al 1.69 -3.31 -1.55", "As -2.03 -1.31 -3.23", "Al -1.90 3.08 -2.23", "As 2.96 2.43 1.87", "As 2.95 2.42 -2.12", "Al 1.62 -3.28 2.49"]}, "in_the_perfect_crystal": {"nearest_atoms": "4 As at 2.40 Å", "ang_off_its_site": 0.01, "host_atoms_that_moved_over_0.3_bonds": 0, "Lowdin_charge_e": 0.82, "moment_added_to_the_cell_muB": 1.0, "guest's_Hirshfeld_moment_muB": 0.3, "charge_correction_eV": 0.08, "atoms": ["Cu 0.00 0.00 0.00", "As -2.28 -0.75 0.05", "As 1.13 -0.84 1.94", "As 1.18 -0.75 -1.95", "As -0.03 2.40 -0.07", "Al 1.17 -3.19 -1.98", "Al -2.30 -3.19 0.03", "Al -1.15 3.24 1.94", "Al 2.27 3.24 -0.03", "Al 3.42 -0.03 1.99", "Al 0.02 -0.03 3.96", "Al -3.45 0.01 -1.95", "Al 0.03 0.01 -3.97", "Al 1.18 -3.26 2.04", "Al -3.50 -0.01 2.00", "Al 3.48 -0.01 -2.04", "Al -1.16 3.30 -2.02"]}}, "run_times": ["r²SCAN relaxation of the host alone in the dipole's cell, with a search for lower electronic states, in our DFT code (576 atoms): 31 s on one H100.", "a search of a defect's sites and shapes, with the learned potential PET-MAD, 2 runs (576 atoms): 185 to 292 s each on 16 vCPUs (AMD EPYC, AMD EPYC 9755).", "r²SCAN relaxation of the defect in the dipole's cell, with a search for lower electronic states, in our DFT code, 42 runs (576 atoms): 49 to 187 s each on one H100.", "relaxations with a learned potential, and not DFT, 10 runs (576 atoms): 3 to 17 s each on one shared H100.", "r²SCAN relaxation of the host after the guest has left, in the dipole's cell, with a search for lower electronic states, in our DFT code, 8 runs (576 atoms): 30 to 49 s each on one H100.", "HSE06 single point of the defect in the dipole's cell, with a search for lower electronic states, in our DFT code, 5 runs (576 atoms): 67 to 88 s each on one H100.", "HSE06 single point of the host alone in the dipole's cell, with a search for lower electronic states, in our DFT code (576 atoms): 49 s on one H100.", "r²SCAN relaxation of carriers that the clean core traps, in the dipole's cell, with a search for lower electronic states, in our DFT code, 8 runs (576 atoms): 31 to 216 s each on one H100.", "HSE06 single point of carriers that the clean core traps, in the dipole's cell, with a search for lower electronic states, in our DFT code, 2 runs (576 atoms): 49 to 68 s each on one H100.", "dielectric-dependent r²SCAN hybrid single point of the defect in the dipole's cell, with a search for lower electronic states, in our DFT code (576 atoms): 80 s on one H100.", "dielectric-dependent r²SCAN hybrid single point of the host alone in the dipole's cell, with a search for lower electronic states, in our DFT code (576 atoms): 70 s on one H100.", "r²SCAN relaxation of the host alone in the perfect supercell, with a search for lower electronic states, in our DFT code (576 atoms): 24 s on one H100.", "r²SCAN relaxation of the defect in the perfect supercell, with a search for lower electronic states, in our DFT code, 7 runs (576 atoms): 39 to 397 s each on one H100.", "HSE06 single point of the defect in the perfect supercell, with a search for lower electronic states, in our DFT code, 4 runs (576 atoms): 60 to 100 s each on one H100.", "HSE06 single point of the host alone in the perfect supercell, with a search for lower electronic states, in our DFT code (576 atoms): 50 s on one H100.", "dielectric-dependent r²SCAN hybrid single point of the defect in the perfect supercell, with a search for lower electronic states, in our DFT code (576 atoms): 118 s on one H100.", "dielectric-dependent r²SCAN hybrid single point of the host alone in the perfect supercell, with a search for lower electronic states, in our DFT code (576 atoms): 72 s on one H100."]}